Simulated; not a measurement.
{"material": "amorphous Sn₇₉Ge₁₆Ga₅ oxide", "family": "amorphous oxide semiconductors", "design": {"base": "Sn", "second": "Ga", "second_percent": 5, "third": "Ge", "third_percent": 16, "fourth": null, "fourth_percent": 0}, "nominal_atomic_percent": {"Ga": 1.68, "Ge": 5.38, "O": 66.39, "Sn": 26.55}, "method": "One cell of this glass, which learned potentials quenched from the melt and DFT then relaxed. One cell's values scatter about the glass's. Springs kept the hot anions from pairing. So fast a quench leaves more disorder than a real glass has, and the composition may really crystallise or unmix. VASP then calculated the cells in r²SCAN+rVV10 at one k-point, without spin. A cell counts as relaxed if no force is over 0.15 eV/Å. A learned potential proposes how the ions follow a strain or a field, and directions in which it slides are pinned. That can leave one cell's modulus a fifth too high. The moduli are Voigt's averages, an upper bound. Neighbours are counted within 1.32 times the cation's usual distance to its three nearest anions, and their means are over the cations. The mean bond length averages each kind of bond's median. The formation energy is from the elements' crystals and molecules, whose runs had their own cutoff and k-meshes, with no correction. The electrons' responses are plain r²SCAN's. ε∞ is from our DFT code, by perturbation theory on a 3×3×3 mesh, with the cells as VASP had relaxed them. The ions' part of κ is VASP's, with Born charges from a finite field at one k-point. The spectrum is VASP's, of independent electrons on a 3×3×3 mesh, with the empty bands raised by HSE06's shift. Tauc's line is fitted where α is 30,000 to 200,000 per cm, and no gap is given where it ends well below the cells' lowest transitions. The index is at 633 nm, from our DFT code's ε∞, with that spectrum's dispersion.", "check_against_measurements": {"summary": "Against measurements on dense films and bulk glasses of oxides and oxynitrides, this method's mean error, and its root-mean-square error in a change, were: density 1% low and 5% (45 cases); Young's modulus 18% low and 21% (29 cases); index 1% high and 3% (34 cases); dielectric constant κ 3% low and 37% (76 cases); Tauc gap 13% low and 23% (31 cases, and 1 with no value). Over amorphous materials of all sorts, they were 1% high and 2% for 50 bond lengths, and 1% high and 13% for 53 coordination numbers. No formation energy or thermal conductivity was compared. Those cases had ε∞ from VASP's finite field at one k-point, so the index and κ with our DFT code's ε∞ haven't been compared with measurements.", "properties": {"density": {"bar": "met", "least_change_taken_as_resolved": "12%"}, "Young's modulus": {"bar": "missed, with an error in a change of 21% (23% among films), against a bar of 11% and 64% for predicting no change", "least_change_taken_as_resolved": "26%"}, "refractive index": {"bar": "missed, with an error in a change of 4.1% among films, against a bar of 3.5% and 19% for predicting no change", "least_change_taken_as_resolved": "7%"}, "dielectric constant κ": {"bar": "missed, with an error in a change of 37% (45% among films), against a bar of 15% and 90% for predicting no change", "least_change_taken_as_resolved": "57%"}, "mean bond length": {"bar": "missed, with an error in a change of 2.7% among films, against a bar of 2% and 22% for predicting no change", "least_change_taken_as_resolved": "4%"}, "mean coordination number": {"bar": "missed, with an error in a change of 13% (15% among films), against a bar of 10% and 69% for predicting no change", "least_change_taken_as_resolved": "17%"}}}, "atoms_in_the_cell": {"Ge": 6, "O": 66, "Sn": 27}, "density_g_per_cm3": 6.252, "youngs_modulus_gpa": 106.26, "mean_coordination": 5.667, "mean_bond_length_angstrom": 2.032, "formation_energy_ev_per_atom": -1.712, "static_dielectric_constant": 15.83, "refractive_index": 2.106, "bulk_modulus_gpa": 104.302, "shear_modulus_gpa": 39.941, "electronic_dielectric_constant": 4.212, "hse06_gap_between_levels_at_gamma_ev": 2.264, "failures": [], "structure_from_the_learned_potential": {"cubic_cell_side_angstrom": 10.794, "positions_angstrom": {"Ge": [[5.469, 0.137, 4.14], [2.361, 10.134, 3.795], [7.1, 2.344, 2.98], [0.157, 3.316, 10.163], [2.372, 6.698, 0.953], [3.437, 9.36, 0.242]], "O": [[3.246, 1.591, 7.832], [9.325, 8.282, 0.589], [3.081, 3.113, 3.894], [5.64, 4.091, 3.141], [3.16, 2.258, 1.084], [5.125, 0.458, 5.841], [6.635, 6.551, 2.737], [0.881, 7.254, 1.763], [10.554, 10.56, 0.737], [5.509, 1.204, 10.119], [9.325, 8.343, 6.862], [2.116, 10.245, 2.086], [9.604, 9.774, 3.489], [8.689, 5.411, 0.793], [5.336, 5.76, 8.01], [8.228, 3.284, 6.942], [10.178, 7.212, 4.702], [10.205, 2.313, 5.031], [5.623, 3.035, 7.024], [4.081, 9.841, 3.831], [7.346, 1.747, 4.783], [10.51, 7.029, 9.492], [0.522, 4.437, 0.646], [0.155, 4.207, 8.686], [6.603, 9.665, 3.707], [8.436, 1.125, 2.646], [6.834, 2.905, 1.216], [1.699, 3.001, 6.213], [2.666, 0.084, 10.413], [6.062, 10.528, 8.065], [4.823, 9.996, 1.159], [1.319, 2.046, 10.114], [10.584, 9.886, 8.692], [3.843, 3.679, 9.147], [2.613, 5.44, 2.218], [7.807, 0.216, 0.154], [4.409, 4.999, 5.694], [8.082, 10.694, 6.251], [4.825, 4.717, 0.797], [0.088, 4.536, 3.488], [7.248, 5.644, 5.755], [1.988, 8.383, 10.593], [5.503, 1.465, 3.002], [10.685, 10.582, 5.932], [6.984, 8.802, 1.187], [8.282, 6.032, 8.2], [1.906, 0.807, 4.656], [8.04, 1.177, 8.502], [4.545, 8.05, 6.722], [1.469, 7.558, 7.075], [10.5, 5.279, 6.575], [10.74, 1.678, 7.827], [3.839, 7.741, 1.252], [9.413, 2.717, 0.058], [8.184, 3.868, 3.03], [4.555, 7.199, 4.117], [2.422, 9.988, 6.95], [6.434, 6.383, 10.593], [1.7, 8.612, 4.403], [2.647, 5.984, 10.124], [7.676, 8.765, 9.225], [6.872, 3.855, 9.565], [1.996, 5.815, 4.944], [2.7, 5.383, 7.526], [0.38, 2.181, 2.366], [4.461, 9.087, 9.518]], "Sn": [[0.111, 8.918, 10.371], [0.882, 6.385, 3.52], [3.301, 6.769, 5.994], [8.959, 6.503, 6.255], [7.445, 2.091, 10.253], [6.9, 4.579, 7.712], [8.672, 9.973, 1.716], [6.204, 9.93, 10.292], [8.364, 6.942, 10.1], [1.483, 0.916, 6.834], [5.476, 8.371, 2.549], [4.332, 9.837, 7.432], [0.988, 6.032, 8.308], [10.204, 3.302, 6.88], [1.186, 2.824, 4.145], [3.617, 3.594, 7.053], [9.127, 0.57, 4.597], [3.783, 3.772, 2.229], [4.625, 5.476, 9.775], [9.814, 3.892, 1.864], [8.741, 10.039, 8.032], [5.786, 5.66, 4.379], [6.797, 5.005, 1.37], [1.353, 0.983, 1.062], [3.62, 1.845, 9.904], [0.314, 8.675, 5.879], [6.771, 1.385, 6.812]]}}, "structure_relaxed_by_dft": {"cubic_cell_side_angstrom": 10.765, "positions_angstrom": {"Ge": [[5.452, 0.136, 4.115], [2.345, 10.096, 3.782], [7.065, 2.367, 2.984], [0.155, 3.299, 10.124], [2.348, 6.655, 0.958], [3.428, 9.307, 0.226]], "O": [[3.233, 1.555, 7.81], [9.301, 8.26, 0.609], [3.084, 3.094, 3.91], [5.643, 4.042, 3.158], [3.151, 2.231, 1.094], [5.09, 0.46, 5.818], [6.631, 6.52, 2.715], [0.864, 7.228, 1.77], [10.511, 10.553, 0.727], [5.492, 1.203, 10.091], [9.325, 8.333, 6.889], [2.083, 10.189, 2.071], [9.583, 9.749, 3.472], [8.684, 5.407, 0.776], [5.313, 5.774, 7.986], [8.19, 3.288, 6.916], [10.146, 7.225, 4.716], [10.167, 2.311, 5.011], [5.598, 3.022, 7.028], [4.069, 9.802, 3.802], [7.299, 1.757, 4.774], [10.484, 7.017, 9.474], [0.533, 4.431, 0.632], [0.152, 4.207, 8.657], [6.593, 9.624, 3.7], [8.404, 1.136, 2.641], [6.832, 2.913, 1.209], [1.685, 2.987, 6.207], [2.647, 0.061, 10.37], [6.031, 10.508, 8.042], [4.804, 9.967, 1.146], [1.325, 2.034, 10.073], [10.592, 9.878, 8.671], [3.83, 3.658, 9.123], [2.615, 5.401, 2.215], [7.785, 0.218, 0.147], [4.424, 4.97, 5.674], [8.056, 10.667, 6.225], [4.818, 4.691, 0.803], [0.096, 4.543, 3.482], [7.225, 5.674, 5.742], [1.973, 8.33, 10.559], [5.481, 1.452, 2.96], [10.647, 10.562, 5.921], [6.959, 8.77, 1.178], [8.267, 6.02, 8.186], [1.889, 0.803, 4.638], [8.015, 1.193, 8.473], [4.556, 8.046, 6.661], [1.497, 7.524, 7.093], [10.473, 5.274, 6.537], [10.677, 1.681, 7.811], [3.836, 7.691, 1.231], [9.382, 2.713, 0.054], [8.177, 3.878, 3.034], [4.539, 7.166, 4.081], [2.383, 9.944, 6.914], [6.41, 6.392, 10.562], [1.695, 8.569, 4.403], [2.621, 5.948, 10.079], [7.674, 8.758, 9.193], [6.839, 3.868, 9.544], [2.01, 5.773, 4.929], [2.704, 5.345, 7.5], [0.382, 2.18, 2.362], [4.445, 9.041, 9.47]], "Sn": [[0.11, 8.901, 10.357], [0.87, 6.406, 3.549], [3.313, 6.731, 5.984], [8.944, 6.509, 6.258], [7.415, 2.092, 10.223], [6.872, 4.589, 7.682], [8.635, 9.955, 1.713], [6.188, 9.899, 10.251], [8.35, 6.933, 10.073], [1.455, 0.917, 6.826], [5.455, 8.339, 2.534], [4.305, 9.817, 7.398], [1.034, 6.014, 8.347], [10.163, 3.312, 6.85], [1.183, 2.832, 4.136], [3.605, 3.566, 7.022], [9.096, 0.571, 4.577], [3.788, 3.739, 2.238], [4.617, 5.451, 9.752], [9.798, 3.892, 1.859], [8.744, 10.043, 8.01], [5.785, 5.642, 4.354], [6.792, 4.998, 1.342], [1.35, 0.975, 1.06], [3.604, 1.826, 9.881], [0.354, 8.664, 5.927], [6.738, 1.379, 6.79]]}}, "run_times": ["r²SCAN response to a field in our DFT code, 4 runs (98 to 99 atoms): 27 to 29 s each on one H100."]}